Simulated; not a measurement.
{"formula": "Y8SiSe3S4", "space_group": "R-3m", "property": "electric field gradients and quadrupole couplings", "method": {"name": "r²SCAN", "program": "dft", "known_error": "In our tests on 74 crystals, 83 quadrupole couplings of various elements lay typically 10% from the measured ones, and within 25% four times in five, though small ones can be far off."}, "notes": ["The gradients are for atoms at rest. Vzz is the tensor's principal value of largest size. A coupling is the size of eQVzz/h, for the isotope's tabulated quadrupole moment Q (Stone, IAEA, INDC(NDS)-0833, 2021). A site's number counts its element's sites in the structure's order."], "caution": "Some of these results are doubtful; see the notes after them.", "values": {"sites": {"Y1": {"Vzz_1e21_V_per_m2": null}, "Y2": {"Vzz_1e21_V_per_m2": -3.75, "asymmetry": 0.11}, "Si": {"Vzz_1e21_V_per_m2": -0.05, "asymmetry": 0.0}, "Se": {"Vzz_1e21_V_per_m2": -2.29, "asymmetry": 0.71}, "S1": {"Vzz_1e21_V_per_m2": -0.73, "asymmetry": 0.0, "Vzz_axis": "along c", "isotope": "33S", "quadrupole_coupling_size_MHz": 1.22, "highest_NQR_line_MHz": 0.608}, "S2": {"Vzz_1e21_V_per_m2": -1.07, "asymmetry": 0.12, "Vzz_axis": "at 84° to its shortest bond (to Y)", "isotope": "33S", "quadrupole_coupling_size_MHz": 1.79, "highest_NQR_line_MHz": 0.898}}}, "structure": {"cell": {"a": 8.013, "c": 19.603}, "sites": [["Y", "6c", 0, 0, 0.2426], ["Y", "18h", 0.1602, 0.8398, 0.0861], ["Si", "3a", 0, 0, 0], ["Se", "9e", 0.5, 0, 0], ["S", "3b", 0, 0, 0.5], ["S", "9d", 0.5, 0, 0.5]], "relaxed_in": "r²SCAN", "starting_structure": "a calculated one from the Alexandria database"}, "ground_state": {"method": "r²SCAN", "program": "dft", "energy_above_hull_meV_per_atom": 11, "magnetic_order": "none"}, "notes_on_the_results": {"notes": ["In 10²¹ V/m², Vzz comes out as +0.01 (asymmetry 0.00) at Y1. That isn't given as a value, since it changes much with the k-points.", "At S1, a coarser mesh of k-points changes the gradient by 15%.", "At S2, a coarser mesh of k-points changes the gradient by 6%.", "By Löwdin's projections, S1's p orbital along the axis of Vzz holds 1.62 electrons, and the two across it 1.60 each on average; S2's p orbital along the axis of Vzz holds 1.57 electrons, and the two across it 1.57 each on average. These counts move charge from anions to cations, so they compare only between sites with like neighbours, and to about 0.03 electron. In our tests an imbalance of under 0.2 electron followed the gradient poorly.", "At Y2, Si and Se, a coarser mesh of k-points may change the gradient by up to a quarter, or by 0.04 × 10²¹ V/m² where it is small."]}, "run_times": {"this_property": ["r²SCAN single point with electric field gradients (16 atoms, 8×8×8 k-mesh): 15 s on 16 vCPUs (AMD EPYC).", "r²SCAN single point with electric field gradients (16 atoms, 6×6×6 k-mesh): 22 s on 4 vCPUs (AMD EPYC).", "r²SCAN single point (16 atoms, 676 k-points): 24 s on 16 vCPUs (AMD EPYC).", "Together these used 12 vCPU-minutes."]}}